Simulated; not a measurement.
{"formula": "ZrGeSb", "space_group": "P4/nmm", "property": "orbital make-up of the electronic states", "method": {"name": "r²SCAN, with Löwdin's projections of the states", "program": "our DFT code", "known_error": "In our tests on 61 crystals, our DFT code and VASP agreed within 0.05 eV on a centre and 1 point on a share nine times in ten, but another choice of orbitals often changes a share by 10 to 60% of itself, and typically moves a centre by 0.1 eV, or by 0.3 for an early metal's d and 0.7 for a metal's p."}, "notes": ["Our DFT code projects the states on free atoms' orbitals, made orthogonal by Löwdin's method, and our own script averages over energy, so counts and shares are approximate.", "A shell's centre is the mean energy of the middle 80% of its filled states, over all its element's atoms, and its marks are the means around their 10% and 90% points. Its count includes its share of the bonds, so a formally empty shell has one too.", "Energies are from the Fermi level, and states are counted down to −17 eV. A shell may have gaps between its marks, so its centre is a mean and needn't be a level. Weight in a distant band can pull a mark far out, and the centre too.", "Densities of states are of both spins, and are converged to about 5%, except beside narrow peaks and in dips. Those at the Fermi level are averaged over about 0.1 eV, so beside a steep edge they take in its tail.", "The rest of the states lies in shells that aren't named, such as most elements' outer s, or in no orbital, as between the atoms. Most metals' empty p shells aren't projected on, so their neighbours' counts and shares take in part of that weight.", "These states are calculated without spin–orbit coupling, which would split Sb 5p."], "structure": {"origin_choice": 2, "cell": {"a": 3.826, "c": 8.687}, "sites": [["Zr", "2c", 0.25, 0.25, 0.2496], ["Ge", "2a", 0.75, 0.25, 0], ["Sb", "2c", 0.25, 0.25, 0.6113]], "relaxed_in": "r²SCAN", "starting_structure": "a calculated one from the Materials Project"}, "values": {"filled_shells": {"Zr 4d": {"electrons_per_atom": 3.2, "centre_eV": -2.0, "lower_mark_eV": -6.8, "upper_mark_eV": -0.5}, "Ge 4s": {"electrons_per_atom": 1.4, "centre_eV": -8.32, "lower_mark_eV": -11.1, "upper_mark_eV": -3.9}, "Ge 4p": {"electrons_per_atom": 2.7, "centre_eV": -2.93, "lower_mark_eV": null, "upper_mark_eV": -0.9}, "Sb 5s": {"electrons_per_atom": 1.6, "centre_eV": -9.24, "lower_mark_eV": -10.9, "upper_mark_eV": -5.9}, "Sb 5p": {"electrons_per_atom": 3.4, "centre_eV": -2.66, "lower_mark_eV": -5.5, "upper_mark_eV": -0.9}}, "states_at_the_fermi_level_per_eV_per_atom": 0.32, "mean_states_per_eV_per_atom_in_ranges_from_the_fermi_level": {"−1.5 to 0 eV": 0.77, "−0.3 to 0 eV": 0.37, "0 to 0.3 eV": 0.29, "0 to 1.5 eV": 0.3}, "shares_at_the_fermi_level_percent": {"Zr 4d": 55, "Sb 5p": 23, "Ge 4p": 16, "Ge 4s": 2, "Sb 5s": 1, "the rest": 3}, "states_at_the_fermi_level_per_eV_per_atom_of_its_element": {"Zr 4d": 0.52, "Ge 4s": 0.017, "Ge 4p": 0.15, "Sb 5s": 0.01, "Sb 5p": 0.22}}, "ground_state": {"method": "r²SCAN", "program": "our DFT code", "energy_above_hull_meV_per_atom": 0, "magnetic_order": "none"}, "notes_on_the_results": {"notes": ["Part of Ge 4p lies far down, among the s bands, which pull its lower mark down to −8.2 eV, so that isn't given as a value.", "Within 1.5 eV of the Fermi level the density of states, per eV and atom and averaged over about 0.1 eV, is highest (1.37) at −1.30 eV. It stays above half of that from −1.83 to −0.78 eV. Within 1.5 eV of the Fermi level it is lowest (0.25) at +1.10 eV."]}, "run_times": {"this_property": ["Our DFT code, r²SCAN single point with density of states (6 atoms, 324 k-points, 2,312-point k-mesh for the density of states): 19 s on 4 vCPUs (AMD EPYC)."]}}